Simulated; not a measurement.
{"formula": "V4Co5Sb5", "space_group": "I-4", "property": "lattice thermal conductivity", "of": {"temperature_K": 300}, "method": {"name": "the phonons' Boltzmann equation with three-phonon, four-phonon and isotope scattering, and wave-like tunnelling between branches, on forces from r²SCAN", "program": "The DFT code, phono3py 4.13 and FourPhonon 1.3, with our own scripts for the force constants", "known_error": "In our test of r²SCAN near 300 K on 44 crystals that are bonded in three dimensions, it lay typically 13% above single crystals' measured values and 50% above polycrystals', and one in ten was off by a factor of 2."}, "notes": ["The conductivity is a mean over directions, for the perfect lattice as it is at 0 K, whether or not that survives to this temperature.", "The force constants were fitted to the forces in 100 randomly displaced supercells, with Born charges found by perturbation theory with r²SCAN.", "The strongest bonds set the cubic forces' share, which says little of a loosely held atom.", "The carriers' medians are weighted by the heat that each mode carries, and that of the free path needn't be the product of the other two. These medians follow whichever modes still carry the heat, so more scattering can raise them.", "Branches are counted from the lowest at each wavevector.", "The phonons' mesh has 450 wavevectors, and a listed mode's share of the heat is that of all its equivalent wavevectors together. The modes nearest Γ also stand for the longer waves that the mesh misses, so their shares, and those of the lowest frequencies, depend on the mesh.", "Tunnelling between branches is in the conductivity, and is left out of the shares of the heat and of the medians.", "The grains' walls are taken to scatter every phonon. The values by axis within one grain include tunnelling.", "The crystal is taken as perfectly ordered, and any mixing of its elements on one kind of site, as in a solid solution, would usually lower the conductivity, and greatly if their masses differ widely.", "An element's sites are numbered in the order in which the structure lists them.", "Wavevectors q are in the reciprocal axes of the conventional cell.", "The values leave out spin–orbit coupling."], "caution": "The crystal's structure or ground state is in some doubt; see the notes after the results.", "structure": {"cell": {"a": 9.026, "c": 5.747}, "sites": [["V", "8g", 0.0972, 0.2005, 0.2585], ["Co", "2a", 0, 0, 0], ["Co", "8g", 0.1072, 0.7149, 0.473], ["Sb", "2c", 0, 0.5, 0.25], ["Sb", "8g", 0.0885, 0.2169, 0.7608]], "relaxed_in": "r²SCAN", "starting_structure": "a calculated one from the Open Quantum Materials Database"}, "values": {"conductivity_W_per_m_K": 12, "conductivity_by_axis_W_per_m_K": {"a": 12, "b": 12, "c": 14}, "isotopically_pure_conductivity_W_per_m_K": 12, "conductivity_in_100_nm_grains_W_per_m_K": 5.8, "conductivity_by_axis_within_one_100_nm_grain_W_per_m_K": {"a": 5.4, "b": 5.4, "c": 6.6}, "frequency_below_which_heat_is_carried_in_100_nm_grains_cm-1": {"50%": 73, "90%": 155}, "percent_of_heat_by_the_lowest_three_branches_in_100_nm_grains": 73, "lattice_thermal_diffusivity_mm2_per_s": 5.5, "isochoric_heat_capacity_MJ_per_m3_K": 2.25, "heat_carriers": {"median_free_path_nm": 120, "median_speed_km_per_s": 2.9, "median_lifetime_ps": 35, "percent_of_heat_capacity_that_carries_half_the_heat": 0.72}, "frequency_below_which_heat_is_carried_cm-1": {"50%": 59, "90%": 111}, "percent_of_heat_by_frequency_cm-1": {"0 to 40": 24, "40 to 60": 27, "60 to 80": 23, "80 to 100": 14, "100 to 120": 4, "120 to 140": 2, "140 to 160": 2, "over 160": 4}, "percent_of_heat_by_branch": {"1": 27, "2": 29, "3": 31, "4": 2, "5": 2, "6": 1, "7 to 42": 10}, "modes_that_carry_the_most_heat": [{"branch": 3, "at": "q = (1/5, 0, 1/9)", "equivalent_wavevectors": 8, "frequency_cm-1": 55, "speed_km_per_s": 5.3, "lifetime_ps": 52, "percent_of_heat": 5.9}, {"branch": 3, "at": "q = (1/5, 0, 0)", "equivalent_wavevectors": 4, "frequency_cm-1": 41, "speed_km_per_s": 5.5, "lifetime_ps": 59, "percent_of_heat": 4.4}, {"branch": 3, "at": "q = (1/5, 1/5, 1/9)", "equivalent_wavevectors": 8, "frequency_cm-1": 67, "speed_km_per_s": 5.1, "lifetime_ps": 47, "percent_of_heat": 4.4}, {"branch": 2, "at": "q = (1/5, 0, 0)", "equivalent_wavevectors": 4, "frequency_cm-1": 23, "speed_km_per_s": 3.0, "lifetime_ps": 150, "percent_of_heat": 3.4}, {"branch": 1, "at": "q = (1/5, 0, 1/9)", "equivalent_wavevectors": 8, "frequency_cm-1": 30, "speed_km_per_s": 3.0, "lifetime_ps": 84, "percent_of_heat": 3.1}, {"branch": 1, "at": "q = (1/5, 0, 0)", "equivalent_wavevectors": 4, "frequency_cm-1": 22, "speed_km_per_s": 3.0, "lifetime_ps": 120, "percent_of_heat": 2.7}, {"branch": 3, "at": "q = (1/5, 1/5, 0)", "equivalent_wavevectors": 4, "frequency_cm-1": 57, "speed_km_per_s": 5.2, "lifetime_ps": 45, "percent_of_heat": 2.6}, {"branch": 3, "at": "q = (0, 0, 1/9)", "equivalent_wavevectors": 2, "frequency_cm-1": 37, "speed_km_per_s": 5.6, "lifetime_ps": 75, "percent_of_heat": 2.4}], "heat_capacity_weighted_anharmonic_linewidth_percent_of_frequency": 0.51, "cubic_forces_at_classical_thermal_displacements_percent_of_harmonic": 13, "four_phonon_percent_of_heat_carrying_phonons_scattering": 3, "tunnelling_percent_of_conductivity": 1}, "ground_state": {"method": "r²SCAN", "program": "dft", "energy_above_hull_meV_per_atom": 0, "magnetic_order": "none"}, "notes_on_the_results": {"notes": ["The conductivity would be 3% higher without four-phonon scattering, and unchanged in the relaxation-time approximation.", "Our own correction for the longest sound waves, which phono3py's mesh samples poorly, gives 15% of the conductivity.", "By the fitted force constants, the lowest optical mode at Γ is 103 cm⁻¹, with 80% of its kinetic energy on Sb (65% on Sb2 and 16% on Sb1) and 15% on Co (14% on Co2); and the lowest mode of the waves that double the cell, at q = (1/2, 1/2, 0), is 70 cm⁻¹, with 62% of its kinetic energy on Sb (53% on Sb2), 25% on Co (15% on Co2 and 10% on Co1) and 13% on V. A mode can be low because its atoms are heavy, so these shares needn't show which atom is held most loosely.", "A separate calculation of its harmonic spectrum, by frozen waves, found no imaginary mode at its own wavevectors.", "The remaining notes are on the crystal's structure and ground state.", "Without spin–orbit coupling, a narrow gap in r²SCAN of a compound of Sb, Te, Hg or Tl can be too wide as well as too narrow."]}, "run_times": {"this_property": ["Drawing of randomly displaced supercells: 2 s on 4 vCPUs (AMD EPYC).", "r²SCAN single point, 94 runs: from 15 s (42 atoms, 12 k-points) to 1.8 min (70 atoms, 3×3×3 k-mesh) on 16 vCPUs (AMD EPYC), summing to 45 min.", "r²SCAN single point, 10 runs (42 atoms): from 40 s to 57 s (both of those: 2×2×2 k-mesh) on 4 vCPUs (AMD EPYC), summing to 8.7 min.", "r²SCAN DFPT permittivity and Born charges with their ground state (14 atoms, 96 k-points, further k-points of its own for the field's response): 26 s on 16 vCPUs (AMD EPYC).", "phono3py and FourPhonon, phonon Boltzmann transport with three-phonon scattering and randomly sampled four-phonon processes, after a fit of force constants to given forces (14 atoms, 450 three-phonon q-points): 3.9 min on 16 vCPUs (AMD EPYC).", "Together these used 14 vCPU-hours."]}}